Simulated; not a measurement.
{"formula": "InGaS2", "space_group": "C2/c", "property": "band gap", "method": {"name": "HSE06, without phonons or spin–orbit coupling, but for the values that name the coupling", "program": "dft", "known_error": "In our tests on 27 semiconductors to which it gave under 1 eV, HSE06 missed the measured gap by 0.2 eV on average."}, "notes": ["HSE06's band edges were sought on its k-mesh, at points where the ground state's bands lie at or near their edges, and where its own levels pointed to a narrower gap. So a place that symmetry doesn't fix is usually taken from those bands, and is only rough.", "Coordinates of k are in the reciprocal axes of the conventional cell."], "caution": "The crystal's structure or ground state is in some doubt; see the notes after the results.", "values": {"band_gap_eV": 0.96, "gap_type": "indirect", "valence_top_at": "near k = (0.38, 0, −0.4)", "conduction_bottom_at": "zone-boundary point k = (0, 1, 0)", "least_direct_gap_eV": 1.32, "least_direct_gap_at": "zone-boundary point k = (0, 1, 0)", "band_gap_with_spin_orbit_eV": 0.94}, "structure": {"cell": {"a": 9.953, "b": 8.036, "c": 5.975, "beta": 127.41}, "sites": [["In", "4e", 0, 0.0628, 0.25], ["Ga", "4e", 0, 0.5125, 0.25], ["S", "8f", 0.1539, 0.346, 0.1667]], "relaxed_in": "r²SCAN+rVV10", "starting_structure": "a calculated one from the Open Quantum Materials Database"}, "ground_state": {"method": "r²SCAN+rVV10", "program": "dft", "energy_above_hull_meV_per_atom": 78, "band_gap_eV": 0.67, "magnetic_order": "none"}, "notes_on_the_results": {"notes": ["The gap with spin–orbit coupling is HSE06's, less the 0.02 eV that the coupling takes from the gap in r²SCAN on this structure.", "The remaining notes are on the crystal's structure and ground state.", "The crystal's relaxation moved far from the starting structure.", "Another structure of this formula, one from Alexandria in space group I4/mcm, lies 64 meV per atom below the crystal."]}, "run_times": {"this_property": ["HSE06 single point with band energies (8 atoms, 105 k-points, bands at 4 k-points): 20 s on 16 vCPUs (Intel Xeon).", "r²SCAN single point, 2 runs (8 atoms): 7 s (45 k-points) and 15 s (224 k-points) on 4 vCPUs (Intel Xeon).", "r²SCAN single point with band energies (8 atoms, 140 k-points, bands at 214 k-points): 12 s on 16 vCPUs (Intel Xeon).", "r²SCAN single point with band energies, 2 runs (8 atoms, 140 k-points): 11 s (bands at 15 k-points) and 15 s (bands at 25 k-points) on 4 vCPUs (Intel Xeon).", "r²SCAN+SOC single point with band energies (8 atoms, 105 k-points, with a search for the band edges over many further k-points): 12 s on 16 vCPUs (Intel Xeon).", "Together these used 15 vCPU-minutes.", "Of these, the runs added for a study of the band edges with spin–orbit coupling (methods run: r²SCAN, r²SCAN+SOC) used 9.6 vCPU-minutes.", "A calculation may also rest on runs that weren't added for it."]}}